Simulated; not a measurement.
{"property": "capture of carriers at a defect's level", "host": "bulk 2H-WSe₂", "formula": "WSe2", "space_group": "P6_3/mmc", "defect": "Re on a site of W", "symbol": "Re_W", "level": "(+1/0)", "series": ["Capture at the levels of Re_W in bulk 2H-WSe₂", "Capture at the (+1/0) level of Re_W in bulk 2H-WSe₂, alone and with a neighbouring defect", "Capture at the (+1/0) level of defects on a site of W in bulk 2H-WSe₂", "Capture at the (+1/0) level of Re on a cation's site, in several hosts"], "method": "Every value is calculated by DFT, and not measured, in our plane-wave PAW DFT code. Each is under its method's name: the screened hybrid HSE06; DD-r²SCAN, which is r²SCAN with a share of 1/ε∞ = 0.084 of unscreened exact exchange; the middle-range hybrid HISS; or plain r²SCAN, whose gap is too narrow. The cell has 120 sites, on the measured lattice (Schutte et al., Journal of Solid State Chemistry, 1987, doi:10.1016/0022-4596(87)90057-0), with one mean-value k-point and smooth cutoffs centred on 330 eV (HSE06 and HISS) and 420 eV (DD-r²SCAN and r²SCAN). The defect's runs and the band edges take large frozen cores for Se. Each charge's start came from a search of many sites, shapes and spins in r²SCAN and HSE06, on an earlier build. HSE06 relaxed those starts. To find two states that a downhill path joins, one charge's structure is then given the other charge and relaxed. Each method relaxed both states at those spins, and followed each along the line through the minima, with closed shells kept unpolarised. Lower electronic states were searched for at both minima's structures, and not at the other points. The points take a looser SCF tolerance than the default, which moved a test's energy by under 0.2 meV. Where the carrier leaves its orbital on the defect, the difference of the two curves is extended as a straight line. Levels have Kumagai and Oba's correction (Phys. Rev. B 89, 195205), and count from that method's own band edges. The ions beyond the cell are added, as a second vibration that a point charge displaces, to the relaxation energies, Huang–Rhys factors, light, barriers and cross-sections. Cross-sections follow Alkauskas, Yan and Van de Walle (Phys. Rev. B 90, 075202), on each method's anharmonic curves. All take HSE06's electron–phonon coupling with the bands within 26 meV of the edge, uncorrected for the cell's charge, and a point charge's Sommerfeld factor at HSE06's harmonic mean mass. That analysis is by our own code. There is no spin–orbit coupling, dispersion term, vibrational entropy or narrowing of the gap by vibrations.", "lab_check": {"result": "This kind missed most of the marks that were set before it was compared with measurements. Only its levels passed. The figures are HSE06's, mostly for Si, Ge and GaN, and no gate oxide or silicon nitride was checked.", "levels": "Passed in HSE06 and DD-r²SCAN, and missed in the other two. 55 of 57 were found, and missed by 0.13 eV on average (10% of the gap), and by up to 0.67. DD-r²SCAN's missed by 0.13, HISS's by 0.18 and r²SCAN's by 0.28. Differences within a host missed by 0.14 eV, which is 90% of their mean size, though those over 0.2 eV had the right sign in 93% of pairs. The only three in oxides (Ga₂O₃ and ZnO) were all about 0.4 eV too shallow (34 to 71% of their depth). HSE06's gaps of GaN and AlN are 8% too narrow, and the other hybrids' 5 to 16% too wide. Oxides' gaps may be further off.", "relaxation_energies": "Missed. 20 were too large by 0.17 eV on average (53% of the measured mean), as an offset and not a factor, and the other hybrids' were larger still. In GaN about 0.07 eV of that comes from how the measured ones are defined. Changes within a host were good to 28%, and those over 0.1 eV had the right sign in 96% of pairs. Ten phonon energies were 37% too low, largely as they leave out the ions beyond the cell.", "light": "Missed. All 16 energies were too low, by 0.45 eV on average (17%; DD-r²SCAN's missed by 12% and HISS's by 11%) and by up to 1.3 in ZnO, though changes over 0.2 eV within a host all had the right sign. Ten widths in GaN were within 11% on average, but their order was unreliable.", "cross_sections": "Missed badly. 30 of 44 got a value. The 16 that release under three times their relaxation energy were off by a median factor of 10, and by up to 10⁵. The other 14 were off by a median factor of about 6,000, and by up to 10¹⁰ or more, nearly all too low, as were all 7 at attractive centres.", "barriers": "Missed. The cross-sections' own had a value for only 11, which missed by 0.02 eV on average, or as much as their size. Of the 16 classical barriers on the curves, 8 were under 0.1 eV, and the rest were 0.12 to 2.3 eV. So a high barrier or a small cross-section here doesn't show that the real capture is slow."}, "known_error": "A random sample, of 69 levels of 25 defects, was repeated in HSE06 in a cell about twice as large, at one k-point. In gaps over 2 eV the levels moved by 0.3% of the gap on average, the relaxation energies by 1.5% of their mean and the barriers by 5% of theirs. In narrower gaps those were 1.3%, 7% and 27%, the last mostly in a few cases. Cross-sections typically moved under twofold, but at worst by over 10⁵ (in Ge). By the later, fuller set of those repeats, about one in nine distances between the minima, and one in seven Huang–Rhys factors, moved by 10% or more. Searching 26 crossings in all coordinates changed their barriers by about 20% of their mean, and lowered 5 by over 0.1 eV. In a small cell, VASP's HSE06 repeated 172 sums of the two relaxation energies to 0.3% of their mean in the wider gaps, and to 0.5% in the narrower. In one more it ended in another electronic state, and was 55% higher. A barrier that rests on an extended curve is rough. Searching 61 defects again, with three times the random moves, found a lower state at 7 of their 183 stable charges (4%).", "definitions": "Q is the mass-weighted distance along the straight line from the higher charge's minimum (x = 0) to the lower's (x = 1). A charge's relaxation energy is its energy at the other's structure above its own minimum. Its phonon energy is from the cell's curvature along Q about that minimum, and its Huang–Rhys factor counts the phonons in its relaxation. A barrier on the curves is the least classical energy at which the two states meet, with the carrier at its band's edge. Tunnelling or a crossing off the line can make a real activation energy far lower, and a repulsive centre's field adds to it. Marcus's is (released − λ)²/4λ, for the mean relaxation energy λ, where the two are within twofold. A capture is inverted if it releases more than the final charge's relaxation energy. Light's energies are vertical ones, between the level and that band's edge. They're given where they lie in the gap and both charges keep the carrier on the defect, and don't show that it glows. A width is at half height, for a Gaussian. It takes one vibration along the line for all those in the cell, and so is narrower than they would give wherever soft and stiff ones both take part. A cross-section is for direct capture by many phonons alone, into one final structure, and is the coefficient over √(3kT/m), with the density-of-states mass. It leaves out capture through excited or hydrogen-like states, other vibrations, Auger capture and light, so a real one can be far larger. The carrier is taken to be in its band, though many oxides trap holes by themselves. A host's atom between the sites, with an empty site beside it, has sometimes just swung aside by about 1 Å, with its bonds whole. A small v is a vacancy.", "notes_with_values_in_HSE06_unless_they_name_another_method": ["Some of these results are doubtful; see the notes after them."], "band_gap_eV": {"HSE06": 1.44, "DD-r²SCAN": 1.45, "HISS": 1.54, "r²SCAN": 1.08}, "level_above_valence_band_eV": {"HSE06": 1.07, "DD-r²SCAN": 1.08, "HISS": 1.0, "r²SCAN": 0.92}, "distance_between_the_minima_u½Å": {"HSE06": 3.36, "DD-r²SCAN": 3.2, "HISS": 3.51, "r²SCAN": 2.89}, "longest_move_of_an_atom_Å": {"HSE06": 0.17, "DD-r²SCAN": 0.16, "HISS": 0.17, "r²SCAN": 0.15}, "states": [{"charge": 1, "net_spin_μB": 0, "structure_in_HSE06": "One Re lies on a 6-fold site of W, with 6 Se at 2.50 Å.", "relaxation_energy_eV": {"HSE06": 0.29, "DD-r²SCAN": 0.26, "HISS": 0.33, "r²SCAN": 0.21}, "phonon_energy_meV": {"HSE06": 15, "DD-r²SCAN": 15, "HISS": 15, "r²SCAN": 15}, "Huang_Rhys_factor": {"HSE06": 20.0, "DD-r²SCAN": 18.0, "HISS": 22.0, "r²SCAN": 14.0}}, {"charge": 0, "net_spin_μB": 1, "structure_in_HSE06": "One Re lies on a 6-fold site of W, with 6 Se at 2.46 to 2.52 Å and 2 W at 3.14 Å.", "relaxation_is_a_rough_one_from_an_extended_curve_in": "DD-r²SCAN and r²SCAN", "relaxation_energy_eV": {"HSE06": 0.18, "DD-r²SCAN": 0.18, "HISS": 0.25, "r²SCAN": 0.14}, "phonon_energy_meV": {"HSE06": 14, "DD-r²SCAN": 14, "HISS": 14, "r²SCAN": 12}, "Huang_Rhys_factor": {"HSE06": 13.0, "DD-r²SCAN": 13.0, "HISS": 17.0, "r²SCAN": 11.0}}], "electron_capture": {"reaction": "Re_W(+1) + e⁻ → Re_W(0)", "centre": "attractive", "energy_released_eV": {"HSE06": 0.36, "DD-r²SCAN": 0.37, "HISS": 0.53, "r²SCAN": 0.16}, "barrier_rests_on_an_extended_curve_in": "HSE06, DD-r²SCAN, HISS and r²SCAN", "barrier_on_the_curves_eV": {"HSE06": 0.04, "DD-r²SCAN": 0.08, "HISS": 0.08, "r²SCAN": 0.0}, "Marcus's_barrier_eV": {"HSE06": 0.02, "DD-r²SCAN": 0.03, "HISS": 0.05, "r²SCAN": 0.0}, "emitted_light_eV": {"HSE06": 0.18, "HISS": 0.29}, "absorbed_light_that_frees_the_carrier_eV": {"HSE06": 0.65, "DD-r²SCAN": 0.63, "HISS": 0.86, "r²SCAN": 0.37}, "doubts_on_the_cross_section": "A value over 9.7e-14 cm² passes what s-wave scattering allows at 300 K, so it only shows that the capture is very fast.", "direct_multiphonon_cross_section_at_300_K_cm²": {"HSE06": 1.2e-13, "DD-r²SCAN": 3.8e-14, "HISS": 3e-14, "r²SCAN": 2.5e-13}, "its_range_among_the_hybrids_in_decades": 0.6, "in_HSE06": {"coupling_eV_per_u½Å": 0.022, "coupling_taken_at": "Re_W(0)", "Sommerfeld_factor_at_300_K": 8.9, "coefficient_at_300_K_cm³_per_s": 2.1e-06, "cross_section_cm²": {"150 K": 1e-13, "450 K": 1e-13}, "its_activation_energy_near_300_K_eV": 0.0}}, "hole_capture": {"reaction": "Re_W(0) + h⁺ → Re_W(+1)", "centre": "neutral", "energy_released_eV": {"HSE06": 1.07, "DD-r²SCAN": 1.08, "HISS": 1.0, "r²SCAN": 0.92}, "barrier_rests_on_an_extended_curve_in": "r²SCAN", "barrier_on_the_curves_eV": {"HSE06": 0.69, "DD-r²SCAN": 0.86, "HISS": 0.42, "r²SCAN": 0.57}, "Marcus's_barrier_eV": {"HSE06": 0.75, "DD-r²SCAN": 0.84, "HISS": 0.45, "r²SCAN": 0.79}, "emitted_light_eV": {"HSE06": 0.78, "DD-r²SCAN": 0.81, "HISS": 0.68, "r²SCAN": 0.7}, "its_width_at_0_K_eV": {"HSE06": 0.16, "DD-r²SCAN": 0.15, "HISS": 0.16, "r²SCAN": 0.14}, "absorbed_light_that_frees_the_carrier_eV": {"HSE06": 1.25, "HISS": 1.25}, "doubts_on_the_cross_section": "In HSE06 the capture releases over three times its relaxation energy, where one vibration gives far too little, and other routes usually take over.", "direct_multiphonon_cross_section_at_300_K_cm²": {"HSE06": 8.8e-24, "DD-r²SCAN": "under 1e-24", "HISS": 9.9e-21, "r²SCAN": 1.4e-22}, "in_HSE06": {"coupling_eV_per_u½Å": 0.013, "coupling_taken_at": "Re_W(0)", "Sommerfeld_factor_at_300_K": 1.0, "coefficient_at_300_K_cm³_per_s": 1.2e-16, "cross_section_cm²": {"150 K": "under 1e-24", "450 K": 2.2e-21}, "its_activation_energy_near_300_K_eV": 0.38}}, "agreement_between_methods": {"the_level_lies": {"in the gap's upper half": "HSE06, DD-r²SCAN, HISS and r²SCAN"}, "the_lower_barrier_on_the_curves_is": {"the electron's": "HSE06, DD-r²SCAN, HISS and r²SCAN"}, "the_electron's_capture_is": {"inverted": "HSE06, DD-r²SCAN, HISS and r²SCAN"}, "the_hole's_capture_is": {"inverted": "HSE06, DD-r²SCAN, HISS and r²SCAN"}, "range_of_λ_among_the_hybrids_as_percent_of_its_mean": 27}, "atoms_in_HSE06": {"orbital_that_takes_the_carrier": "By Löwdin's projections at x = 0.5 and one k-point, which can make like atoms differ, it has 28% on Re1 (mostly d), 14% on W6 (mostly d) and 13% on W4 (mostly d), and 7% on the half of the atoms that is furthest from the defect.", "bonds_and_near_distances_that_change_most_Å_from_+1_to_0": ["Se4–Re1 2.497 → 2.464", "Se1–Re1 2.497 → 2.464", "W4–Se2 2.512 → 2.541", "W4–Se5 2.512 → 2.541", "W6–Se6 2.512 → 2.541", "W6–Se3 2.512 → 2.541"], "columns": "atom | place at x = 0, in Å from the defect's middle | move to x = 1, in Å | moments at x = 0 and 1, in μB | Bader charges likewise", "nearest_atoms": ["Re1 | 0.00 0.00 0.00 | -0.14 0.08 0.00 | 0.00 0.48 | 0.66 0.68", "Se1 | -1.63 0.94 1.65 | -0.07 0.04 0.05 | 0.00 0.02 | -0.48 -0.50", "Se2 | 1.63 0.94 -1.65 | -0.01 -0.05 0.04 | 0.00 0.03 | -0.48 -0.52", "Se3 | 0.00 -1.88 1.64 | 0.03 0.03 -0.04 | 0.00 0.03 | -0.48 -0.52", "Se4 | -1.63 0.94 -1.65 | -0.07 0.04 -0.05 | 0.00 0.02 | -0.48 -0.50", "Se5 | 1.63 0.94 1.65 | -0.01 -0.05 -0.04 | 0.00 0.03 | -0.48 -0.52", "Se6 | 0.00 -1.88 -1.65 | 0.03 0.03 0.04 | 0.00 0.03 | -0.48 -0.52", "W1 | -3.28 0.00 0.00 | -0.01 0.02 0.00 | 0.00 -0.01 | 1.20 1.18", "W2 | -1.64 2.84 0.00 | -0.02 -0.01 0.00 | 0.00 -0.01 | 1.20 1.18", "W3 | 1.64 2.84 0.00 | 0.00 -0.01 0.00 | 0.00 -0.02 | 1.20 1.21", "W4 | 3.28 0.00 0.00 | 0.07 -0.04 0.00 | 0.00 0.17 | 1.20 1.17", "W5 | -1.64 -2.84 0.00 | 0.00 0.01 0.00 | 0.00 -0.02 | 1.20 1.21", "W6 | 1.64 -2.84 0.00 | 0.07 -0.03 0.00 | 0.00 0.17 | 1.20 1.17"]}, "curves_in_HSE06": {"columns": "x | Q in u½Å | the cell's energy in eV above its own minimum, of Re_W(+1) | of Re_W(0). Brackets mark a point that the curve leaves out, as one charge's electrons are changing their state there or before it, and a dash one that wasn't obtained.", "points": ["-2.92 | -9.81 | 2.623 | –", "-2.17 | -7.30 | 1.413 | –", "-1.43 | -4.81 | 0.603 | –", "-0.69 | -2.33 | 0.141 | (0.231)", "0.00 | 0.00 | 0.000 | (0.180)", "0.25 | 0.84 | 0.018 | 0.123", "0.50 | 1.68 | 0.073 | 0.059", "0.75 | 2.52 | 0.163 | 0.015", "1.00 | 3.36 | 0.288 | 0.000", "1.75 | 5.90 | 0.869 | 0.160", "2.45 | 8.24 | 1.642 | 0.610", "3.18 | 10.69 | 2.655 | 1.393", "3.98 | 13.38 | (3.959) | 2.566"]}, "host_crystal": {"primitive_cell_Å": ["3.2820 0.0000 0.0000", "-1.6410 2.8423 0.0000", "0.0000 0.0000 12.9600"], "supercell_matrix": [[0, -4, 0], [1, 0, 1], [-5, -3, 0]], "nearest_image_Å": 13.1, "means_over_directions_in_r²SCAN": {"optical_permittivity": 11.97, "static_permittivity": 12.1, "mean_longitudinal_optical_phonon_meV": 32}, "masses_of_one_band_and_valley_in_HSE06": {"electron": {"density_of_states": 0.44, "harmonic_mean": 0.44}, "hole": {"density_of_states": 0.75, "harmonic_mean": 0.74}}}, "notes_on_the_results": {"notes_with_values_in_HSE06_unless_they_name_another_method": ["In HSE06 and HISS the carrier changes its orbital on the defect between the minima. The curves keep to one orbital, so barriers beyond that change are less sure.", "This donor's level is probably too deep, as a hybrid in a small cell can bind a shallow donor's electron too tightly."]}, "run_times": ["HSE06 relaxation and search for lower electronic states in our DFT code, 3 runs (120 atoms): 23 to 28 s each on one H100.", "HSE06 in our DFT code: both charges' relaxations, the points of both curves, and the searches for lower electronic states (120 atoms): 145 s on one H100.", "HSE06 relaxation of the perfect supercell, and band edges in the primitive cell, in our DFT code (120 atoms): 12 s on one H100.", "HSE06 electron–phonon couplings with the band edges in our DFT code (120 atoms): 132 s on one H100.", "DD-r²SCAN in our DFT code: both charges' relaxations, the points of both curves, and the searches for lower electronic states (120 atoms): 225 s on one H100.", "DD-r²SCAN relaxation of the perfect supercell, and band edges in the primitive cell, in our DFT code (120 atoms): 13 s on one H100.", "HISS in our DFT code: both charges' relaxations, the points of both curves, and the searches for lower electronic states (120 atoms): 251 s on one H100.", "HISS relaxation of the perfect supercell, and band edges in the primitive cell, in our DFT code (120 atoms): 25 s on one H100.", "r²SCAN in our DFT code: both charges' relaxations, the points of both curves, and the searches for lower electronic states (120 atoms): 982 s on 32 vCPUs (Intel Xeon 6975P-C).", "r²SCAN relaxation of the perfect supercell, and band edges in the primitive cell, in our DFT code (120 atoms): 17 s on 32 vCPUs (AMD EPYC 9755)."]}